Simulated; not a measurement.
{"material": "amorphous SiO₂/largely crystalline HfO₂ with an oxide layer of 75% Sr and 25% Pr", "family": "dipole layers between amorphous silica and largely crystalline hafnia", "design": {"dopant": "Sr", "codopant": "Pr", "share": 25}, "added_cations_1e14_per_cm2": {"Pr": 1.81, "Sr": 5.44}, "method": "Learned potentials made this structure. NEP89 quenched the two films, and PET-MAD relaxed them, and then, with every mass set to 25 u, melted the middle of the stack at 5000 K, held it at 3200 K for 4.5 ps, cooled it to 1400 K in 9 ps and then to 100 K, and relaxed it. r²SCAN in our DFT code at 500 eV (PAW, Γ point, dipole correction) then relaxed it for up to 12 steps, towards 0.12 eV/Å. Atoms tagged 0 stayed where the potentials put them, and those tagged 2 moved as one body. The undoped stacks' and crystalline oxides' values were calculated beforehand in our DFT code, with the same PAW files. A threshold shift is the vacuum step of a blank, which is the same stack with a layer of HfO₂, less this stack's. The learned potential is poor for open 4f shells, so it melted La in place of Pr, and only the DFT relaxation tells the two apart. There Pr is trivalent, with its 4f electrons held in the core, so their levels are left out of the gap.", "check_against_measurements": "This method missed its check: for six elements, differences between mean shifts were 0.32 V off, where 0.25 was allowed and predicting no change gives 0.44. That supports a large change's direction, and not its size. The other quantities are unchecked. No measured shift was compared for Pr. Measured with Sr alone, in other stacks: the most negative of five caps of unknown dose (Kirsch et al., Applied Physics Letters, 2008), whose shifts were 0.25 to 0.6 V in size (Sivasubramani et al., VLSI Symposium 2007).", "limits": "There is no silicon channel, gate metal or fixed charge, and the layer was put at the interface by hand. The potentials have no explicit long-range electrostatics. PET-MAD's energies favour large dipoles more than r²SCAN's do, so it probably exaggerates differences between layers. The slab's free faces can set its gap. The melt's height is fixed by an assumed volume for each oxide, which the added thickness mostly repeats.", "note": "This is one small glass. Its step scatters from glass to glass by 0.6 to 1.2 V, depending on the layer, so only the mean of many is a prediction. A state's shares are as our DFT code divides it among the atoms, and another division would give other shares.", "caution": "Some of these results are doubtful; see the notes after them.", "zero_of_the_shifts": "The blank only adds HfO₂ to HfO₂, which should shift nothing, yet its vacuum step lies 0.26 ± 0.05 V from that of the stack with no layer, for an unknown cause. So the zero of these shifts is unsure by about that much, and those from the blank were mostly more negative than the measured ones.", "threshold_shift_of_all_cells_V": {"mean": -0.888, "standard_error": 0.077, "cells": 127, "mean_from_the_stack_with_no_layer": -0.621}, "r2SCAN": {"vacuum_step_hafnia_less_silica_eV": -0.882, "slab_gap_eV": 4.303, "highest_filled_state_shares": {"O": 0.94, "Si": 0.04, "Hf": 0.0, "Sr": 0.01, "Pr": 0.0}, "lowest_empty_state_shares": {"O": 0.39, "Si": 0.0, "Hf": 0.6, "Sr": 0.0, "Pr": 0.0}, "threshold_shift_V": -0.002, "largest_force_left_eV_per_angstrom": 0.09, "dopants": {"Pr": {"effective_coordination_number": 5.83, "oxygen_bond_angstrom": 2.437, "share_of_its_oxygens_on_Si": 0.3, "share_of_its_oxygens_on_Hf": 0.8}, "Sr": {"effective_coordination_number": 6.17, "oxygen_bond_angstrom": 2.587, "share_of_its_oxygens_on_Si": 0.56, "share_of_its_oxygens_on_Hf": 0.65}}, "Si_O_Si_bridges": 39, "oxygens_on_one_Si": 18, "O_O_bonds": 0}, "structure_from_the_learned_potentials": {"cell_angstrom": [10.5, 10.5, 29.0], "elements": "O Si O O O O Si O O O Si O O Si O O Si Si Si O O Si O O O Si Si O Si O O O Si O O Si Si O O Si O Si O Si O O O O Si Si O O Si O O Si O O Si O O O O O O O Si O O O Si O O O Hf O O O O O Hf O O Hf O O Hf O O O Hf O O O Hf O O O Hf O Hf O O O O O O O O O O O Hf O O Hf Hf Hf O O Hf O O Hf Hf Hf Hf Hf Hf Hf O O O Hf Hf Hf O O O O O O Hf O O Sr Sr Pr O O Sr O O Pr O O O O Sr Sr Sr", "tags": "01001000101100110111010010110011010010011000100000010010000101110110111111221222111211221221211221211122211212222211212222212122211111112111121211111111111111111", "positions_angstrom": [[7.891, 5.193, 6.341], [9.384, 1.9, 10.465], [6.822, 0.282, 8.071], [1.609, 0.13, 8.021], [3.575, 2.344, 12.384], [0.536, 1.276, 5.9], [8.693, 3.921, 7.005], [8.406, 7.182, 8.042], [3.337, 8.173, 9.781], [0.491, 7.145, 7.934], [8.92, 4.688, 10.086], [7.827, 1.831, 9.917], [2.058, 3.404, 5.391], [9.74, 7.282, 8.981], [9.782, 6.043, 10.078], [7.182, 9.084, 9.862], [4.563, 2.6, 8.28], [1.409, 4.818, 17.174], [6.818, 1.226, 14.517], [7.37, 4.806, 10.59], [5.439, 8.671, 7.774], [0.995, 9.012, 14.965], [3.94, 5.146, 5.252], [1.858, 6.798, 5.662], [6.543, 2.821, 14.792], [4.308, 0.776, 5.951], [6.298, 6.028, 10.915], [1.086, 9.455, 16.536], [6.03, 9.64, 8.924], [7.02, 7.79, 5.868], [1.731, 1.937, 10.274], [2.996, 0.068, 11.275], [7.302, 1.797, 8.337], [9.589, 8.471, 10.079], [4.41, 7.724, 5.506], [0.564, 7.515, 6.338], [8.184, 8.511, 10.938], [9.622, 7.086, 5.71], [4.414, 2.258, 5.202], [3.149, 1.709, 10.992], [9.741, 1.04, 11.751], [1.221, 1.483, 8.824], [6.127, 2.892, 8.377], [3.434, 6.524, 5.988], [5.436, 5.48, 12.138], [3.928, 3.719, 7.325], [5.436, 10.142, 5.594], [4.317, 1.161, 7.542], [8.194, 6.815, 6.462], [3.628, 3.622, 5.736], [8.135, 2.38, 7.053], [6.109, 0.764, 13.144], [0.884, 2.815, 6.32], [3.536, 6.479, 7.598], [10.125, 1.393, 9.116], [1.424, 10.497, 6.399], [8.848, 4.271, 8.566], [2.868, 0.084, 5.663], [5.616, 8.594, 6.157], [9.598, 3.47, 10.904], [0.703, 9.109, 6.081], [6.14, 0.348, 15.692], [8.466, 1.012, 14.48], [4.97, 10.159, 9.982], [10.112, 3.799, 6.232], [4.178, 2.366, 9.86], [3.762, 6.627, 9.243], [1.507, 2.741, 7.836], [5.418, 6.503, 9.628], [4.34, 8.572, 12.233], [3.905, 9.268, 10.836], [2.98, 5.65, 10.202], [3.755, 8.919, 16.418], [6.568, 0.776, 20.22], [10.017, 0.69, 22.268], [8.269, 10.074, 21.982], [4.138, 3.257, 18.541], [6.517, 9.752, 23.793], [8.268, 7.35, 21.789], [8.264, 2.101, 21.782], [8.26, 7.171, 19.59], [4.658, 6.634, 17.861], [7.033, 8.385, 16.222], [4.766, 8.605, 23.37], [2.058, 8.942, 19.021], [1.596, 3.921, 18.49], [1.266, 8.606, 23.374], [1.265, 4.828, 21.984], [9.994, 8.141, 18.837], [4.766, 10.075, 21.979], [8.266, 3.352, 23.368], [6.318, 3.445, 19.902], [8.267, 4.826, 21.982], [8.071, 6.15, 17.923], [6.983, 10.122, 17.442], [3.017, 2.059, 23.738], [3.021, 7.311, 23.746], [9.625, 3.117, 19.082], [6.516, 5.939, 22.273], [7.27, 1.773, 17.847], [0.011, 10.019, 18.42], [8.94, 10.271, 17.339], [4.764, 4.827, 21.983], [6.513, 7.311, 23.741], [6.515, 2.06, 23.736], [1.529, 6.449, 17.615], [10.053, 0.72, 20.057], [4.762, 7.352, 21.786], [7.092, 8.707, 18.968], [4.764, 2.101, 21.782], [10.013, 2.058, 23.741], [1.266, 10.076, 21.981], [3.016, 0.69, 22.267], [1.263, 7.354, 21.792], [3.277, 1.258, 16.003], [7.928, 2.287, 19.678], [8.268, 8.604, 23.372], [3.299, 7.015, 16.27], [3.015, 9.752, 23.794], [1.263, 2.103, 21.784], [4.765, 3.352, 23.368], [10.018, 9.751, 23.797], [10.014, 7.309, 23.75], [1.318, 7.121, 19.605], [10.016, 5.942, 22.276], [0.975, 2.357, 19.565], [1.264, 3.354, 23.37], [6.518, 0.689, 22.266], [3.015, 5.942, 22.275], [4.828, 1.763, 19.665], [9.932, 8.697, 14.576], [3.089, 6.116, 20.089], [6.447, 6.17, 20.143], [6.454, 6.504, 16.56], [5.083, 4.997, 19.146], [2.963, 10.428, 17.414], [6.515, 4.5, 23.796], [7.748, 5.649, 15.354], [2.966, 1.186, 20.158], [10.077, 6.127, 20.206], [1.299, 1.098, 18.067], [10.015, 4.499, 23.798], [9.655, 10.422, 13.379], [3.014, 4.5, 23.798], [4.863, 6.587, 15.128], [3.684, 0.217, 13.804], [5.965, 2.976, 11.963], [8.307, 3.748, 16.557], [6.052, 4.552, 17.347], [10.496, 4.662, 16.42], [3.212, 6.26, 12.459], [1.194, 10.269, 13.92], [4.803, 0.168, 18.317], [4.493, 3.158, 16.182], [1.932, 7.678, 14.749], [7.367, 7.175, 11.454], [8.387, 9.245, 12.348], [2.725, 4.832, 16.163], [6.395, 8.265, 13.725], [4.727, 8.427, 19.672], [9.67, 7.075, 16.373]]}, "structure_after_r2SCAN": {"cell_angstrom": [10.5, 10.5, 29.0], "elements": "O Si O O O O Si O O O Si O O Si O O Si Si Si O O Si O O O Si Si O Si O O O Si O O Si Si O O Si O Si O Si O O O O Si Si O O Si O O Si O O Si O O O O O O O Si O O O Si O O O Hf O O O O O Hf O O Hf O O Hf O O O Hf O O O Hf O O O Hf O Hf O O O O O O O O O O O Hf O O Hf Hf Hf O O Hf O O Hf Hf Hf Hf Hf Hf Hf O O O Hf Hf Hf O O O O O O Hf O O Sr Sr Pr O O Sr O O Pr O O O O Sr Sr Sr", "tags": "01001000101100110111010010110011010010011000100000010010000101110110111111221222111211221221211221211122211212222211212222212122211111112111121211111111111111111", "positions_angstrom": [[7.891, 5.193, 6.341], [9.386, 1.914, 10.449], [6.822, 0.282, 8.071], [1.609, 0.13, 8.021], [3.493, 2.318, 12.396], [0.536, 1.276, 5.9], [8.693, 3.921, 7.005], [8.406, 7.182, 8.042], [3.301, 8.16, 9.689], [0.491, 7.145, 7.934], [8.909, 4.687, 10.083], [7.833, 1.846, 9.905], [2.058, 3.404, 5.391], [9.74, 7.282, 8.981], [9.771, 6.04, 10.07], [7.221, 8.999, 9.723], [4.563, 2.6, 8.28], [0.962, 4.502, 16.736], [6.556, 1.042, 14.235], [7.35, 4.791, 10.552], [5.439, 8.671, 7.774], [0.686, 8.725, 14.68], [3.94, 5.146, 5.252], [1.858, 6.798, 5.662], [6.137, 2.582, 14.637], [4.308, 0.776, 5.951], [6.292, 6.029, 10.852], [0.706, 9.102, 16.27], [6.03, 9.64, 8.924], [7.02, 7.79, 5.868], [1.708, 1.958, 10.272], [2.95, 0.041, 11.191], [7.302, 1.797, 8.337], [9.614, 8.471, 10.085], [4.41, 7.724, 5.506], [0.564, 7.515, 6.338], [8.166, 8.512, 10.872], [9.622, 7.086, 5.71], [4.414, 2.258, 5.202], [3.119, 1.689, 10.99], [9.744, 1.046, 11.726], [1.221, 1.483, 8.824], [6.127, 2.892, 8.377], [3.434, 6.524, 5.988], [5.418, 5.551, 12.087], [3.928, 3.719, 7.325], [5.436, 10.142, 5.594], [4.317, 1.161, 7.542], [8.194, 6.815, 6.462], [3.628, 3.622, 5.736], [8.135, 2.38, 7.053], [5.984, 0.736, 12.774], [0.884, 2.815, 6.32], [3.536, 6.479, 7.598], [10.12, 1.405, 9.095], [1.424, 10.497, 6.399], [8.848, 4.271, 8.566], [2.868, 0.084, 5.663], [5.616, 8.594, 6.157], [9.606, 3.48, 10.899], [0.703, 9.109, 6.081], [5.883, -0.078, 15.206], [8.22, 1.025, 14.35], [4.994, 10.101, 10.021], [10.112, 3.799, 6.232], [4.161, 2.346, 9.856], [3.758, 6.608, 9.225], [1.507, 2.741, 7.836], [5.419, 6.504, 9.569], [4.193, 8.484, 12.171], [3.845, 9.226, 10.778], [2.993, 5.598, 10.152], [3.329, 8.68, 16.011], [6.18, 0.41, 19.805], [9.603, 0.326, 21.854], [7.855, 9.71, 21.568], [3.715, 2.94, 18.177], [6.103, 9.388, 23.379], [7.854, 6.986, 21.375], [7.851, 1.736, 21.368], [7.867, 6.805, 19.189], [4.213, 6.339, 17.532], [6.643, 8.044, 15.948], [4.352, 8.24, 22.956], [1.732, 8.552, 18.678], [1.147, 3.576, 18.038], [0.852, 8.242, 22.96], [0.851, 4.463, 21.57], [9.606, 7.809, 18.472], [4.352, 9.711, 21.565], [7.852, 2.987, 22.954], [5.899, 3.102, 19.552], [7.853, 4.461, 21.568], [7.713, 5.781, 17.52], [6.535, 9.802, 17.108], [2.604, 1.695, 23.324], [2.607, 6.946, 23.332], [9.162, 2.767, 18.574], [6.102, 5.575, 21.859], [6.769, 1.473, 17.467], [-0.45, 9.69, 18.027], [8.499, 9.997, 16.978], [4.35, 4.463, 21.569], [6.099, 6.947, 23.327], [6.101, 1.695, 23.322], [1.084, 6.116, 17.218], [9.615, 0.424, 19.658], [4.348, 6.987, 21.372], [6.721, 8.361, 18.6], [4.35, 1.736, 21.368], [9.599, 1.694, 23.327], [0.852, 9.712, 21.567], [2.602, 0.326, 21.853], [0.849, 6.989, 21.378], [2.974, 1.0, 15.824], [7.508, 1.94, 19.291], [7.854, 8.239, 22.958], [2.88, 6.758, 15.998], [2.601, 9.388, 23.38], [0.849, 1.739, 21.37], [4.351, 2.987, 22.954], [9.604, 9.386, 23.383], [9.6, 6.944, 23.336], [0.911, 6.772, 19.216], [9.602, 5.577, 21.862], [0.529, 2.032, 19.138], [0.85, 2.99, 22.956], [6.104, 0.324, 21.852], [2.601, 5.578, 21.861], [4.445, 1.43, 19.252], [9.607, 8.534, 14.28], [2.677, 5.712, 19.69], [6.051, 5.823, 19.734], [6.033, 6.162, 16.208], [4.624, 4.67, 18.833], [2.563, 10.128, 17.158], [6.101, 4.136, 23.382], [7.296, 5.396, 14.947], [2.57, 0.808, 19.684], [9.668, 5.756, 19.792], [0.845, 0.763, 17.677], [9.602, 4.135, 23.384], [9.475, 10.414, 13.304], [2.6, 4.136, 23.384], [4.4, 6.254, 14.828], [3.546, -0.034, 13.723], [5.875, 3.014, 11.91], [7.884, 3.445, 16.267], [5.634, 4.276, 17.044], [10.065, 4.344, 15.968], [3.086, 6.12, 12.446], [1.001, 10.041, 13.756], [4.462, -0.222, 17.955], [4.042, 2.988, 15.827], [1.534, 7.353, 14.426], [7.392, 7.154, 11.374], [8.199, 9.35, 12.222], [2.284, 4.55, 15.74], [6.261, 8.044, 13.528], [4.354, 8.099, 19.313], [9.257, 6.744, 15.934]]}, "notes_on_the_results": {"known_limit": "Where our DFT code holds a lanthanide's 4f shell in the core, it uses pslibrary's PAW files with an added f projector. That projector was set by agreement with VASP, so a repeat in VASP isn't wholly independent. "}, "run_times": ["melt and quench of 2 cells with the learned potential PET-MAD, 64 runs (161 atoms): 2,069 to 5,123 s each on 4 vCPUs (AMD EPYC, Intel Xeon).", "r²SCAN relaxation in our DFT code, 127 runs (161 atoms): 134 to 1,292 s each on 16 vCPUs (AMD EPYC, Intel Xeon).", "HSE06 single point in our DFT code, 4 runs (161 atoms): 418 to 782 s each on 16 vCPUs (AMD EPYC, Intel Xeon)."]}